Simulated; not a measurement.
{"formula": "TaNb2Fe", "space_group": "I4/mmm", "property": "orbital make-up of the electronic states", "method": {"name": "r²SCAN, with Löwdin's projections of the states", "program": "our DFT code", "known_error": "In our tests on 61 crystals, our DFT code and VASP agreed within 0.05 eV on a centre and 1 point on a share nine times in ten, but another choice of orbitals often changes a share by 10 to 60% of itself, and typically moves a centre by 0.1 eV, or by 0.3 for an early metal's d and 0.7 for a metal's p."}, "notes": ["Our DFT code projects the states on free atoms' orbitals, made orthogonal by Löwdin's method, and our own script averages over energy, so counts and shares are approximate.", "A shell's centre is the mean energy of the middle 80% of its filled states, over all its element's atoms, and its marks are the means around their 10% and 90% points. Its count includes its share of the bonds, so a formally empty shell has one too.", "Energies are from the Fermi level, and states are counted down to −12 eV, or −17 for Ta 5d and Nb 4d. A shell may have gaps between its marks, so its centre is a mean and needn't be a level. Weight in a distant band can pull a mark far out, and the centre too.", "Densities of states are of both spins, and are converged to about 5%, except beside narrow peaks and in dips. Those at the Fermi level are averaged over about 0.1 eV, so beside a steep edge they take in its tail.", "The rest of the states lies in shells that aren't named, such as most elements' outer s, or in no orbital, as between the atoms. Most metals' empty p shells aren't projected on, so their neighbours' counts and shares take in part of that weight.", "These states are calculated without spin–orbit coupling, which would split Ta 5d.", "The remaining notes are on the crystal's structure and ground state.", "r²SCAN puts the magnetic metals Cr, Fe and Co too low in energy beside many of their compounds, so one that has been made can seem unstable, most of all where that element is among its competing phases.", "r²SCAN can give a metal moments that are too large, or that the real one lacks, and can choose the wrong order."], "structure": {"cell": {"a": 4.529, "c": 12.754}, "sites": [["Ta", "4e", 0, 0, 0.1319], ["Nb", "4c", 0, 0.5, 0], ["Nb", "4e", 0, 0, 0.3683], ["Fe", "4d", 0, 0.5, 0.25]], "relaxed_in": "r²SCAN", "starting_structure": "a calculated one from the Alexandria database"}, "values": {"filled_shells": {"Ta 5d": {"electrons_per_atom": 4.0, "centre_eV": -2.14, "lower_mark_eV": -3.9, "upper_mark_eV": -0.5}, "Nb 4d": {"electrons_per_atom": 4.3, "centre_eV": -2.04, "lower_mark_eV": -3.9, "upper_mark_eV": -0.5}, "Fe 3d": {"electrons_per_atom": 6.8, "centre_eV": -2.22, "lower_mark_eV": -3.7, "upper_mark_eV": -0.7}}, "states_at_the_fermi_level_per_eV_per_atom": 0.71, "mean_states_per_eV_per_atom_in_ranges_from_the_fermi_level": {"−1.5 to 0 eV": 1.21, "−0.3 to 0 eV": 0.76, "0 to 0.3 eV": 0.8, "0 to 1.5 eV": 0.72}, "shares_at_the_fermi_level_percent": {"Nb 4d": 46, "Ta 5d": 20, "Fe 3d": 19, "the rest": 15}, "states_at_the_fermi_level_per_eV_per_atom_of_its_element": {"Ta 5d": 0.58, "Nb 4d": 0.66, "Fe 3d": 0.53}}, "ground_state": {"method": "r²SCAN", "program": "our DFT code", "energy_above_hull_meV_per_atom": 77, "magnetic_order": "antiferromagnetic"}, "notes_on_the_results": {"notes": ["Within 1.5 eV of the Fermi level the density of states, per eV and atom and averaged over about 0.1 eV, is highest (1.45) at −1.00 eV. Within 1.5 eV of the Fermi level it is lowest (0.44) at +1.00 eV."]}, "run_times": {"this_property": ["Our DFT code, r²SCAN single point with density of states (16 atoms, 192 k-points, 1,350-point k-mesh for the density of states, spin-polarised): 47 s on 16 vCPUs (AMD EPYC)."]}}